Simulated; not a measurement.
{"formula": "Sr2Cu3InGe4", "space_group": "P-4m2", "property": "optical response and colour of a metal", "method": {"name": "r²SCAN", "program": "dft", "known_error": "In our tests on 21 metals, its reflectance near 633 nm missed the measured one by 4 percentage points in the median, but by 19 to 28 in copper, TiN and AuAl₂, and in an earlier test by 38 in VN."}, "notes": ["The spectrum is that of independent particles, without local fields or spin–orbit coupling. The free electrons' damping isn't calculated, but taken as 0.1 eV. The transitions between bands are smeared by 0.1 eV, and their lifetimes, which would smooth peaks and dips, are left out.", "A reflectance is a flat surface's at normal incidence, and the colour is that of its mirror reflection in daylight. They and ε are means over polarisations. The film is free-standing and has that mean ε, and the sunlight is AM1.5G. The sphere is far smaller than the wavelength, and a value for a range is a mean over photon energy. The dip is the lowest clear local minimum from 390 to 750 nm, and its place is only rough.", "r²SCAN puts the filled d bands of Cu too high, so any transitions from them begin too low, in a true metal by some tenths of an eV.", "The lowest plasmon is taken as the first energy at which ε₁ rises through zero with an ε₂ under 2, or under 5 if that zero is sharp. The strongest peak of energy loss can lie far higher. Over 8 eV ε₁ often grazes zero, so the plasmon can be many eV wide, and another zero could have counted. Its energy hasn't been tested against measurement."], "structure": {"cell": {"a": 4.271, "c": 10.828}, "sites": [["Sr", "2g", 0, 0.5, 0.2628], ["Cu", "1a", 0, 0, 0], ["Cu", "2g", 0, 0.5, 0.6227], ["In", "1b", 0.5, 0.5, 0], ["Ge", "1c", 0.5, 0.5, 0.5], ["Ge", "1d", 0, 0, 0.5], ["Ge", "2g", 0, 0.5, 0.8495]], "relaxed_in": "r²SCAN", "starting_structure": "a calculated one from the Alexandria database"}, "values": {"unscreened_plasma_energy_of_free_electrons_eV": 4.32, "least_unscreened_plasma_energy_over_polarisations_eV": 2.75, "polarisation_of_plasmon_and_onset": "across c", "lowest_plasmon_eV": 13.46, "interband_onset_eV": null, "reflectance_percent": {"450 nm": 47, "550 nm": 44, "633 nm": 45, "650 nm": 46}, "permittivity_at_633_nm": {"ε1": 4.3, "ε2": 14}, "dip_in_reflectance": {"wavelength_nm": 580, "reflectance_percent": 43}, "interband_ε2": {"0.5 eV": 62, "0.75 eV": 27, "1 eV": 16, "1.25 eV": 11, "1.5 eV": 12, "2 eV": 14, "3 eV": 14, "5 eV": 7.2}, "colour_CIELAB": {"L*": 73, "a*": 1, "b*": -2, "C*": 2}, "sunlight_absorbed_by_an_opaque_piece_percent": 45, "daylight_through_a_10_nm_film_percent": 30, "width_of_hyperbolic_range_eV": 0.0, "absorption_of_a_small_sphere_in_water_um2_per_um3": {"400 to 700 nm": 16, "700 to 1350 nm": 7.8}, "mean_interband_ε2_from_800_to_2500_nm": 21}, "ground_state": {"method": "r²SCAN", "program": "dft", "energy_above_hull_meV_per_atom": 34, "magnetic_order": "none"}, "notes_on_the_results": {"notes": ["The free electrons' plasma energy is 4.32 eV (4.9 across c and 2.8 along c). The plasmon is given for light polarised across c, where the crystal conducts best. That polarisation's ε₁ first rises through zero at 1.99 eV, but with an ε₂ of 10 that is too damped to count as a plasmon. The lowest zero that is sharp, or has little loss, is the plasmon at 13.46 eV.", "Up to 8 eV, the mean ε₂ of the transitions between bands has a local peak of 16 at 3.2 eV. For light polarised across c, the ε₂ of the transitions between bands is already over 1 at 0.3 eV, the lowest energy that is looked at, so no onset is given. A clear window, in which it stays under 1 just above the plasmon, is looked for only where the plasmon lies under 5 eV.", "At 633 nm, by axis, ε is −0.43 + 10i across c and 14 + 21i along c. Depending on the polarisation, it reflects 43% across c and 49% along c, a contrast of 6 points.", "The absorption of a small sphere of it in water has no strong, clear peak between 0.5 and 5 eV, but rises to 74 μm² per μm³ by 5 eV. The sphere's plasmon needs ε₁ near −3.5 and a small ε₂.", "From 1.16 eV to 1.99 eV, ε₁ is negative for one polarisation and positive for another, and that is the widest of several such stretches. But to count as hyperbolic it has to be larger in size than ε₂ in both, and no such range is 0.05 eV wide. Within that stretch it comes nearest at 1.34 eV, where ε is −10 + 13i across c and 5.9 + 7.7i along c."]}, "run_times": {"this_property": ["r²SCAN single point with independent-particle optics (10 atoms, 294 k-points, 147-point k-mesh for the optics, 142 bands, k·p interpolation between the k-points): 97 s on 4 vCPUs (AMD EPYC)."]}}